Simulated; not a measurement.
{"formula": "CsHTe", "space_group": "Amm2", "property": "band gap", "method": {"name": "HSE06, without phonons or spin–orbit coupling, but for the values that name the coupling", "program": "dft", "known_error": "In our tests on 150 semiconductors to which it gave 1 to 4 eV, HSE06 missed the measured gap by 0.3 eV on average, and was up to about 1 eV too narrow in ionic ones."}, "notes": ["HSE06's band edges were sought on its k-mesh, at points where the ground state's bands lie at or near their edges, and where its own levels pointed to a narrower gap. So a place that symmetry doesn't fix is usually taken from those bands, and is only rough.", "The change that spin–orbit coupling makes to the gap is from HSE06 made self-consistent with it.", "In our tests on 16 gaps under 4 eV, HSE06 with the coupling was 0.2 eV narrower than measured on average, and it can be 1 eV narrower in an ionic crystal.", "Coordinates of k are in the reciprocal axes of the conventional cell."], "values": {"band_gap_eV": 1.25, "gap_type": "indirect", "valence_top_at": "zone-boundary point k = (0, 0, 1)", "conduction_bottom_at": "near k = (0.5, 0.31, 0.02)", "least_direct_gap_eV": 1.63, "least_direct_gap_at": "near k = (0.5, 0.63, 0.04)", "band_gap_with_spin_orbit_eV": 1.12, "least_direct_gap_with_spin_orbit_eV": 1.43}, "structure": {"cell": {"a": 6.466, "b": 6.083, "c": 10.614}, "sites": [["Cs", "2a", 0, 0, 0], ["Cs", "2b", 0.5, 0, 0.3346], ["H", "4d", 0, 0.0618, 0.3034], ["Te", "4c", 0.2826, 0, 0.6673]], "relaxed_in": "r²SCAN+rVV10", "starting_structure": "a calculated one from the Alexandria database"}, "ground_state": {"method": "r²SCAN+rVV10", "program": "dft", "energy_above_hull_meV_per_atom": 12, "band_gap_eV": 0.77, "band_gap_with_spin_orbit_eV": 0.66, "magnetic_order": "none"}, "run_times": {"this_property": ["HSE06 single point with band energies, 2 runs (6 atoms): 7 s (3×3×3 k-mesh, bands at 4 k-points) and 17 s (90 k-points, bands at 10 k-points) on 16 vCPUs (Intel Xeon).", "HSE06+SOC single point with band energies (6 atoms, 3×3×3 k-mesh, bands at 4 k-points): 39 s on 16 vCPUs (Intel Xeon).", "Together these used 17 vCPU-minutes."]}}